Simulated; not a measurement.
{"formula": "Na2Ca3BiO6", "space_group": "C2/m", "property": "relaxed structure and formation energy", "method": {"name": "r²SCAN", "program": "dft", "known_error": "On oxides and halides in our tests, it missed measured formation enthalpies by 0.07 eV per atom and volumes by 1% on average. Its competing phases and elements may have used any of our builds. Put on one zero, their energies agreed within 0.13 meV per atom in nine of ten, but about one magnetic run in fifty ended in another state."}, "notes": ["A learned potential took the relaxation's first steps, and DFT finished it. No distortion of lower symmetry was looked for, except any that an order of spins or orbitals brings, so the crystal may be unstable against one.", "The values with spin–orbit coupling rest on a further run, with no atom moved and the spins started along c. All the others leave it out. In our tests on four compounds of Pb, formation energies lay 0.12 eV per atom below measured enthalpies on average without the coupling, and 0.03 below with it.", "Without spin–orbit coupling, which lowers free atoms of Tl, Pb, Bi and Po, the cohesive energy is too high.", "A label such as Ca1 counts that element's sites, in the structure's order.", "The formation energy is relative to bcc Na, fcc Ca, rhombohedral Bi and O₂ molecules.", "Our list of phases has no other structure of this formula, so none was compared.", "Its gap is called direct or indirect in the zone of the magnetic cell, which is twice as large as the crystal's primitive cell and folds its bands.", "r²SCAN can choose the wrong magnetic order, or give one to a crystal that really has none."], "caution": "Some of these results are doubtful; see the notes after them.", "values": {"formation_energy_eV_per_atom": -2.329, "energy_above_hull_meV_per_atom": 51, "cohesive_energy_eV_per_atom": 4.64, "band_gap_eV": 0.43, "gap_is_direct": false, "least_direct_gap_eV": 0.5, "density_g_per_cm3": 4.79, "volume_Å3_per_atom": 13.6, "magnetic_order": "antiferromagnetic", "kind_of_order_is_decided_in_this_method": true, "net_moment_μB_per_formula_unit": 0.0, "formation_energy_with_spin_orbit_eV_per_atom": -2.29, "band_gap_with_spin_orbit_eV": 0.42, "dimensions_of_bonding": 3, "is_polar": false, "nearest_neighbours_Å": {"Bi–O": 2.29, "Ca–O": 2.32, "Na–O": 2.45}, "neighbours": {"Na": "6 O (2 at 2.45 and 4 at 2.46 Å) [NaO₆ octahedron, angles 85 to 93°]", "Ca1": "6 O (4 at 2.32 and 2 at 2.49 Å) [CaO₆ octahedron, angles 86 to 94°]", "Ca2": "6 O (2 at 2.33, 2 at 2.36 and 2 at 2.42 Å) [CaO₆ octahedron, angles 85 to 95°]", "Bi": "6 O (2 at 2.29 and 4 at 2.31 Å) [BiO₆ octahedron]", "O1": "1 Bi at 2.29 Å, 3 Ca (2 at 2.36 and 1 at 2.49 Å) and 2 Na at 2.45 Å", "O2": "1 Bi at 2.31 Å, 3 Ca (1 at 2.32, 1 at 2.33 and 1 at 2.42 Å) and 2 Na at 2.46 Å"}, "shortest_distances_of_other_pairs_Å": {"Na–Ca": 3.33, "Ca–Ca": 3.34, "Ca–Bi": 3.36, "Na–Na": 3.38, "Na–Bi": 3.39}, "lowest_mixture_of_other_formulas": [{"formula": "Na3Ca2BiO6", "space_group": "Fddd", "share_of_atoms": 0.5, "formation_energy_eV_per_atom": -2.122, "structure_is_from": "the Materials Project"}, {"formula": "CaO", "space_group": "Fm-3m", "share_of_atoms": 0.333, "formation_energy_eV_per_atom": -3.219, "structure_is_from": "the Materials Project"}, {"formula": "NaBiO2", "space_group": "C2/c", "share_of_atoms": 0.167, "formation_energy_eV_per_atom": -1.479, "structure_is_from": "the Materials Project"}], "energy_above_that_mixture_meV_per_atom": 51}, "structure": {"cell": {"a": 5.891, "b": 10.172, "c": 5.788, "beta": 109.79}, "sites": [["Na", "4g", 0, 0.1659, 0], ["Ca", "2c", 0, 0, 0.5], ["Ca", "4h", 0, 0.3283, 0.5], ["Bi", "2b", 0, 0.5, 0], ["O", "4i", 0.2735, 0, 0.2524], ["O", "8j", 0.2425, 0.343, 0.2563]], "relaxed_in": "r²SCAN", "before_relaxation": {"source": "a calculated one from the Alexandria database", "space_group": "C2/m", "cell": {"a": 5.968, "b": 10.293, "c": 5.863, "beta": 109.95}, "sites": [["Na", "4g", 0, 0.1659, 0], ["Ca", "2c", 0, 0, 0.5], ["Ca", "4h", 0, 0.3296, 0.5], ["Bi", "2b", 0, 0.5, 0], ["O", "4i", 0.2747, 0, 0.2526], ["O", "8j", 0.2423, 0.3436, 0.2584]]}}, "notes_on_the_results": {"notes": ["The hull is built from a list of measured and predicted phases of these elements, in the same method. Most of those were relaxed by a learned potential and then loosely by DFT, which in a few left the potential's cell as it was. Unlike the crystal, the competing phases and elements weren't searched for opposed orders of spins that no one atom holds, which could lower some of them.", "Through its 6 O, Na shares edges with 3 Na, 6 Ca and 3 Bi, and corners with 6 Ca. Through its 6 O, each Ca shares edges with 4 Na, 6 Ca and 2 Bi, and corners with 4 Na and 2 Bi. Through its 6 O, Bi shares edges with 6 Na and 6 Ca, and corners with 6 Ca.", "Each spin is spread over several atoms or lies between them. The spin density's absolute value adds up to 1.02 μB per formula unit, and the moments within atomic spheres, without their signs, to 0.80. The state that counts as parallel spins has a net moment of 0.95 μB per formula unit.", "Spin–orbit coupling changes the gap by at most a third, and on average narrows the direct gaps by under a third of the least one, so the bands are taken not to be inverted by it.", "In r²SCAN, a gap as narrow as this crystal's is often half the real one, or less.", "By the formula's charges, its Bi has a partly filled s shell, so in the real crystal those ions may split into two valences, and have no moments. In our tests the lowest forms of BaBiO₃, SrBiO₃ and BiO₂ had two Bi sites and no moments."]}, "run_times": {"relaxation_and_ground_state": ["The learned potential PET-MAD, first guess at the structure, which DFT may not use (12 atoms): 14 s on 4 vCPUs (Intel Xeon).", "r²SCAN single point, 2 runs (12 atoms): 20 s (192 k-points, light settings) and 21 s (4×4×4 k-mesh, spin-polarised) on 4 vCPUs (Intel Xeon).", "r²SCAN single point, 10 runs: from 5 s (12 atoms, 192 k-points, spin-polarised, light settings) to 34 s (12 atoms, 576 k-points, spin-polarised) on 16 vCPUs, summing to 2.8 min.", "r²SCAN relaxation, 2 runs (12 atoms, 294 k-points, 5 steps): 15 s and 32 s (spin-polarised) on 16 vCPUs (Intel Xeon).", "r²SCAN single point, 17 runs (spin-polarised): from 9 s (12 atoms, 96 k-points, light settings) to 3.4 min (24 atoms, 324 k-points) on 4 vCPUs (Intel Xeon), summing to 19 min.", "r²SCAN single point, 2 runs (24 atoms, 320 k-points, spin-polarised): 2.1 to 2.8 min each on 16 vCPUs (Intel Xeon).", "r²SCAN single point with band energies, 2 runs (24 atoms, 324 k-points, spin-polarised): 86 s (bands at 62 k-points) and 2.0 min (bands at 132 k-points) on 16 vCPUs (Intel Xeon).", "r²SCAN single point with band energies (24 atoms, 45 k-points, bands at 13 k-points, spin-polarised): 66 s on 4 vCPUs (Intel Xeon).", "r²SCAN+SOC single point with band energies (24 atoms, 45 k-points, bands at 13 k-points): 11 min on 4 vCPUs (Intel Xeon).", "r²SCAN+SOC single point with band energies (24 atoms, 45 k-points, with a search for the band edges over many further k-points): 33 min on 16 vCPUs (Intel Xeon).", "Together these used 14 vCPU-hours."]}}